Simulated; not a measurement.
{"formula": "NiAlSi", "space_group": "Pnma", "property": "electric field gradients and quadrupole couplings", "method": {"name": "r²SCAN", "program": "our DFT code", "known_error": "In our tests on 74 crystals, 83 quadrupole couplings of various elements lay typically 10% from the measured ones, and within 25% four times in five, though small ones can be far off."}, "notes": ["The gradients are for atoms at rest. Vzz is the tensor's principal value of largest size. A coupling is the size of eQVzz/h, for the isotope's tabulated quadrupole moment Q (Stone, IAEA, INDC(NDS)-0833, 2021).", "The gradient at Ni is less sure than the known error says. In our repeats of gradients over 0.3 × 10²¹ V/m² that passed our other checks, our DFT code's and VASP's sizes differed by over a quarter at 17 of 48 sites of Ni and 12 of 44 of Ir, against 4% of all others."], "caution": "Some of these results are doubtful; see the notes after them.", "structure": {"cell": {"a": 7.802, "b": 3.871, "c": 5.466}, "sites": [["Ni", "4c", 0.1216, 0.25, 0.2337], ["Al", "4c", 0.3743, 0.25, 0.9931], ["Si", "4c", 0.3706, 0.25, 0.4912]], "relaxed_in": "r²SCAN", "starting_structure": "a calculated one from the Alexandria database"}, "values": {"sites": {"Ni": {"Vzz_1e21_V_per_m2": -0.71, "asymmetry": 0.96, "isotope": "61Ni", "quadrupole_coupling_size_MHz": 2.77, "highest_NQR_line_MHz": 1.58}, "Al": {"Vzz_1e21_V_per_m2": -0.51, "asymmetry": 0.95, "Vzz_axis": "at 21° to its shortest bond (to Ni)", "isotope": "27Al", "quadrupole_coupling_size_MHz": 1.81, "highest_NQR_line_MHz": 0.481}, "Si": {"Vzz_1e21_V_per_m2": -1.0, "asymmetry": 0.54}}}, "ground_state": {"method": "r²SCAN", "program": "our DFT code", "energy_above_hull_meV_per_atom": 29, "magnetic_order": "none"}, "notes_on_the_results": {"notes": ["By Löwdin's projections, Al's p orbital along the axis of Vzz holds 0.76 electrons, and the two across it 0.73 each on average. These counts move charge from anions to cations, so they compare only between sites with like neighbours, and to about 0.03 electron. In our tests an imbalance of under 0.2 electron followed the gradient poorly.", "At Ni and Si, a coarser mesh of k-points may change the gradient by up to a quarter, or by 0.04 × 10²¹ V/m² where it is small.", "Where the asymmetry is near 1, Vzz's sign and axis say little.", "The remaining notes are on the crystal's structure and ground state.", "The crystal lies 29 meV per atom above another structure of this formula, one from Alexandria in space group F-43m."]}, "run_times": {"this_property": ["Our DFT code, r²SCAN single point with electric field gradients, 2 runs (12 atoms): 6 s (560 k-points) and 10 s (1,056 k-points) on 16 vCPUs (AMD EPYC).", "Our DFT code, r²SCAN single point (12 atoms, 560 k-points): 10 s on 16 vCPUs (Intel Xeon).", "Together these used 6.9 vCPU-minutes."]}}